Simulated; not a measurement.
{"material": "amorphous WO₃", "defect": "Mo in place of W", "method": "These results are calculated by density functional theory, in the hybrid HSE06 unless a key names another functional. The film is modelled by 6 periodic cells, with no surface, which were chosen from 7 for a low energy and a wide gap. First the learned potential PET-MAD-S 1.6 quenched them from the melt at about 70 K/ps, with springs to keep hot anions from pairing. r²SCAN then aged each by keeping whichever of over 100 local disturbances lowered it, and r²SCAN+rVV10 relaxed it to zero stress. Plain r²SCAN then relaxed its atoms once more. Each site is a random W atom of a cell. The film only relaxes about the defect, and isn't melted or annealed with it, so an impurity that was there during growth may be bonded otherwise. Our plane-wave PAW DFT code relaxed each charge at fixed volume and spin, first in r²SCAN (500 eV) from distorted starts and from the neighbouring charges' structures, and then in HSE06 (450 eV) from the best of those, at Γ. Spin–orbit coupling and zero-point motion are left out. Charged cells have Kumagai and Oba's correction, and vertical levels that of Gake et al., both in our own code, with the film's dielectric constants from perturbation theory in r²SCAN, at Γ in one to three of its cells.", "known_error": "In our tests, mostly on vacancies, H and main-group guests in oxides and nitrides, a site's thermodynamic level in HSE06 moved by 0.05 eV in VASP at the same structures (root mean square), by 0.2 in a cell four times as large, and by 0.2 with 60% more starts, which moved a mean of six sites by 0.1. Most hardly moved, and a few by 1 eV or more. Those starts moved HSE06's vertical levels by 0.4 eV, and formation energies in both HSE06 and r²SCAN by 0.2, apart from two sites in Si₃N₄. Where we compared them, HSE06's gaps of such cells lay from about 1.5 eV under measured ones (SiO₂ and AlN) to about 1 over (Nb₂O₅), so whether a level near an edge is in a real film's gap isn't settled.", "check_against_measurements": "In HSE06, eleven vertical levels in amorphous oxides were 0.9 eV from measured absorption, photoemission and detrapping energies (root mean square), which misses our bar of 0.6, though an absorption also has the attraction that these leave out. The error in a change was 1.2 eV, against 2.1 for predicting none. HSE06's thermodynamic levels in two silicate glasses failed against redox potentials in melts: under 80% of pairs were in order, and changes were worse than predicting none. A melt compensates each charge and these cells don't, and the errors follow the defect's charge, by about 1 eV for each unit.", "definitions": "A level is the Fermi level at which two relaxed charges are equal in energy, whatever barrier lies between them. A vertical level keeps the atoms of its first charge, and has no attraction between electron and hole. Each method's edges are its own highest filled and lowest empty levels of the same cell with nothing added. They can be tail states, and they and the film's own traps can lie on the miscoordinated atoms that a fast quench leaves. U is the level at which a charge gains an electron less that at which it loses one. It is given only at sites where every carrier is on or beside the defect, and the spin on the Mo changes in both steps with no bond between anions made or broken, so its mean needn't be the difference of the mean levels. A carrier counts as spread if under about half of it lies in a sphere of 15 atoms' volume. So small a cell can't hold a shallow, hydrogen-like state. A state with no unpaired electron is spin-restricted. Each method has its own state of each charge, which is the lowest that it found, except that one with a spread carrier has to be 0.7 eV lower to count, and one with a carrier trapped elsewhere 0.5 eV. Charges that weren't tried can be lower, as the film itself can trap further carriers. A bond is any contact within 0.45 Å of the covalent radii's sum that no third atom bridges at over 80°. Formation energies have the Fermi level at the method's own valence edge, and exchange atoms with bcc Mo and bcc W. They leave out what the glass itself gained, where undoing the defect shows a gain. If the Mo held all the change, its formal valence would be the charge plus 6. An atom's spin or share is that in its Voronoi cell.", "charges_tried": ["+1", "0", "−1", "−2", "−3"], "site": "6 of 6", "place_angstrom": [0.23, 1.73, 6.3], "bonds_of_the_W_that_was_there_in_r2scan": "O at 1.69, O at 1.82, O at 1.86, O at 1.94, O at 2.01 Å", "the_host_cells_atoms_by_number_of_bonds_in_r2scan": {"O": {"1": 21, "2": 57, "3": 3}, "W": {"4": 4, "5": 10, "6": 13}}, "structure_before_relaxing_made_from_the_r2scan_host": {"lattice_angstrom": [[12.818, -0.626, 0.386], [-0.634, 13.418, -0.146], [0.397, -0.143, 13.068]], "positions_angstrom": {"O1": [1.51, 5.16, 4.54], "O2": [4.55, 10.48, 3.05], "O3": [9.74, 9.79, 2.03], "O4": [10.99, 12.22, 1.37], "O5": [0.11, 6.34, 6.6], "O6": [12.67, 10.28, 1.4], "O7": [3.08, 13.55, 7.87], "O8": [0.74, 8.16, 2.77], "O9": [7.07, 10.0, 2.17], "O10": [9.64, 12.09, 12.38], "O11": [1.46, 9.26, 10.87], "O12": [0.06, 8.62, 5.39], "O13": [5.07, 10.85, 0.42], "O14": [7.03, 4.53, 1.47], "O15": [9.37, 3.43, 2.21], "O16": [4.3, 1.3, 5.7], "O17": [1.73, 8.74, 7.62], "O18": [1.25, 0.39, 7.02], "O19": [3.68, 3.66, 4.48], "O20": [5.0, 13.12, 2.47], "O21": [11.99, 0.79, 12.95], "O22": [4.02, 8.7, 11.58], "O23": [7.78, 6.25, 3.57], "O24": [12.68, 12.21, 3.57], "O25": [4.4, 11.35, 11.08], "O26": [12.05, 1.22, 8.35], "O27": [1.98, 10.83, 3.9], "O28": [2.11, 11.34, 6.67], "O29": [3.83, 9.26, 5.94], "O30": [6.47, 2.17, 0.2], "O31": [-1.19, 9.17, 7.66], "O32": [0.16, 3.59, 6.24], "O33": [1.64, 0.34, 9.79], "O34": [12.13, 8.07, 13.01], "O35": [10.97, 7.43, 2.47], "O36": [5.68, 8.25, 3.86], "O37": [4.65, 11.35, 7.49], "O38": [1.65, 1.95, 4.9], "O39": [4.26, 2.11, 2.54], "O40": [10.07, 9.41, 12.48], "O41": [11.84, 9.55, 3.78], "O42": [2.25, 11.33, 9.26], "O43": [6.48, 0.33, 7.08], "O44": [8.61, 3.79, -0.59], "O45": [3.12, 0.14, 3.64], "O46": [8.27, 9.63, 4.52], "O47": [7.62, 7.46, 6.26], "O48": [11.5, 10.67, 6.2], "O49": [10.76, 1.0, 2.56], "O50": [3.85, 9.32, 8.99], "O51": [3.88, 8.53, 1.45], "O52": [2.83, 11.77, 1.5], "O53": [11.77, -0.79, 10.61], "O54": [11.85, 0.47, 5.69], "O55": [2.2, 6.17, 1.03], "O56": [5.01, 5.5, 3.34], "O57": [4.21, 12.28, 4.95], "O58": [10.28, 10.19, 9.89], "O59": [10.66, 4.45, 6.4], "O60": [8.38, 12.39, 1.83], "O61": [3.65, 6.07, 6.01], "O62": [10.01, 11.61, 3.8], "O63": [8.9, 14.14, 9.65], "O64": [2.97, 7.12, 3.47], "O65": [6.19, 7.43, 1.42], "O66": [2.41, 10.97, 12.31], "O67": [12.0, 5.85, 4.47], "O68": [-0.27, 11.7, 8.21], "O69": [11.75, 3.27, 4.19], "O70": [9.22, 2.01, 4.72], "O71": [12.84, 6.61, 9.52], "O72": [7.07, 1.95, 2.59], "O73": [10.3, 7.69, 5.16], "O74": [7.84, -1.38, 4.37], "O75": [8.83, 7.29, 0.8], "O76": [4.69, 13.44, 13.09], "O77": [9.98, 12.03, 7.99], "O78": [1.44, 8.76, 0.42], "O79": [9.42, 1.2, 13.67], "O80": [9.31, 9.51, 7.31], "O81": [12.42, 10.51, 11.88], "W82": [10.42, 0.08, 0.76], "W83": [8.84, 8.55, 5.81], "W84": [10.17, 8.3, 1.12], "W85": [11.03, 10.37, 7.79], "W86": [3.24, 5.53, 4.47], "W87": [8.04, 2.96, 0.77], "W88": [10.68, 10.76, 11.52], "W89": [5.53, 9.05, 2.37], "W90": [1.42, 12.69, 8.39], "W91": [2.29, 7.68, 1.8], "W92": [10.35, 13.43, 9.11], "W93": [3.25, 9.88, 10.64], "W94": [4.38, 12.97, 6.67], "W95": [8.23, 11.22, 3.16], "W96": [5.67, 1.24, 1.8], "W97": [0.79, 9.82, 12.6], "W98": [4.19, 11.71, 12.94], "W99": [12.21, 4.47, 5.7], "W100": [10.27, 2.46, 3.47], "W101": [3.35, 1.84, 4.35], "W102": [12.07, 7.75, 4.24], "W103": [3.25, 11.8, 3.35], "W104": [11.56, 11.19, 2.84], "W105": [6.52, 5.95, 2.47], "W106": [3.18, 10.04, 7.29], "W107": [0.15, 7.91, 7.59], "Mo108": [0.23, 1.73, 6.3]}}, "gap_in_hse06_ev": 3.77, "gap_in_r2scan_ev": 2.73, "levels": [{"charges": "+1/0", "above_valence_edge_in_hse06_ev": 0.84, "below_conduction_edge_in_hse06_ev": 2.92, "above_valence_edge_in_r2scan_ev": -0.35, "notes_on_hse06": ["Here a carrier lies mainly on the film's atoms beyond the defect's first neighbours at charge +1, in a trap that the film has anyway or that the defect made."]}, {"charges": "0/−1", "above_valence_edge_in_hse06_ev": 2.93, "below_conduction_edge_in_hse06_ev": 0.83, "above_valence_edge_in_r2scan_ev": 2.34}, {"charges": "−1/−2", "above_valence_edge_in_hse06_ev": 3.47, "below_conduction_edge_in_hse06_ev": 0.3, "above_valence_edge_in_r2scan_ev": 2.93, "notes_on_hse06": ["Here a carrier lies mainly on the film's atoms beyond the defect's first neighbours at charge −2, in a trap that the film has anyway or that the defect made."]}, {"charges": "−2/−3", "above_valence_edge_in_hse06_ev": 3.73, "below_conduction_edge_in_hse06_ev": 0.03, "above_valence_edge_in_r2scan_ev": 2.63, "notes_on_hse06": ["Here a carrier lies mainly on the film's atoms beyond the defect's first neighbours at charge −2 and −3, in a trap that the film has anyway or that the defect made."]}], "vertical_levels": [{"from_charge": "−1", "to_charge": "0", "above_valence_edge_in_hse06_ev": 1.79, "below_conduction_edge_in_hse06_ev": 1.98}], "states_in_hse06": [{"charge": "+1", "unpaired_electrons": 1, "carriers": "some trapped elsewhere in the film", "lowest_of_the_charges_tried_at_fermi_levels": "below 0.84 eV", "formation_energy_in_r2scan_ev": 1.1, "correction_included_in_hse06_ev": -0.01, "bonds_of_the_added_Mo": "O at 1.65, O at 1.79, O at 1.84, O at 1.94, O at 2.06 Å", "atoms_with_most_spin": [{"atom": "O74", "spin": 0.89, "from_the_added_atom_angstrom": 6.2, "bonds": "W at 1.85 Å"}, {"atom": "O60", "spin": 0.16, "from_the_added_atom_angstrom": 6.5, "bonds": "W at 1.73, W at 2.35 Å"}, {"atom": "W95", "spin": -0.1, "from_the_added_atom_angstrom": 6.4, "bonds": "O at 1.73, O at 1.85, O at 1.87, O at 1.92, O at 2.06, O at 2.08 Å"}], "other_minima": [{"uncorrected_energy_over_this_in_hse06_ev": 0.07, "unpaired_electrons": 1}, {"uncorrected_energy_over_this_in_hse06_ev": 0.5, "unpaired_electrons": 1, "carriers": "on or beside the defect"}], "unpaired_electrons_tried_in_either_method": [1], "starts": {"HSE06": 4, "r²SCAN": 15}, "largest_force_ev_per_angstrom": 0.052, "relaxed_positions_of_atoms_that_moved_over_0.15_angstrom": {"O2": [4.69, 10.54, 3.02], "O9": [7.14, 9.85, 2.17], "O46": [8.13, 9.77, 4.68], "O62": [10.07, 11.47, 3.77], "O63": [8.77, 14.07, 9.57], "O73": [10.23, 7.83, 5.08], "O75": [8.92, 7.23, 0.63], "W95": [8.39, 11.01, 3.06]}}, {"charge": "0", "unpaired_electrons": 0, "lowest_of_the_charges_tried_at_fermi_levels": "above 0.84 eV and below 2.93 eV", "formation_energy_in_r2scan_ev": 0.75, "bonds_of_the_added_Mo": "O at 1.65, O at 1.79, O at 1.83, O at 1.93, O at 2.07 Å", "unpaired_electrons_tried_in_either_method": [0], "starts": {"HSE06": 2, "r²SCAN": 8}, "largest_force_ev_per_angstrom": 0.021, "relaxed_positions_of_atoms_that_moved_over_0.15_angstrom": {"O13": [5.09, 11.01, 0.35], "O63": [8.77, 14.07, 9.58]}}, {"charge": "−1", "unpaired_electrons": 1, "carriers": "on or beside the defect", "lowest_of_the_charges_tried_at_fermi_levels": "above 2.93 eV and below 3.47 eV", "formation_energy_in_r2scan_ev": 3.08, "correction_included_in_hse06_ev": 0.04, "bonds_of_the_added_Mo": "O at 1.64, O at 1.90, O at 1.93, O at 2.00, O at 2.04 Å", "atoms_with_most_spin": [{"atom": "Mo108", "spin": 0.75}], "unpaired_electrons_tried_in_either_method": [1], "starts": {"HSE06": 1, "r²SCAN": 8}, "largest_force_ev_per_angstrom": 0.045, "relaxed_positions_of_atoms_that_moved_over_0.15_angstrom": {"O13": [5.09, 11.1, 0.27], "O22": [4.04, 8.88, 11.57], "O23": [7.74, 6.09, 3.58], "O25": [4.29, 11.51, 11.01], "O55": [2.19, 6.27, 0.89], "O72": [6.97, 2.08, 2.55], "O76": [4.5, 13.6, 13.07], "W98": [4.13, 11.86, 12.88]}}, {"charge": "−2", "unpaired_electrons": 2, "carriers": "some trapped elsewhere in the film", "lowest_of_the_charges_tried_at_fermi_levels": "above 3.47 eV and below 3.73 eV", "formation_energy_in_r2scan_ev": 6.01, "correction_included_in_hse06_ev": 0.03, "bonds_of_the_added_Mo": "O at 1.65, O at 1.90, O at 1.92, O at 2.01, O at 2.04 Å", "atoms_with_most_spin": [{"atom": "Mo108", "spin": 0.75}, {"atom": "W91", "spin": 0.43, "from_the_added_atom_angstrom": 7.8, "bonds": "O at 1.68, O at 1.90, O at 1.91, O at 1.93, O at 1.93 Å"}, {"atom": "W97", "spin": 0.2, "from_the_added_atom_angstrom": 8.3, "bonds": "O at 1.80, O at 1.82, O at 1.89, O at 1.95, O at 1.99, O at 2.11 Å"}], "other_minima": [{"uncorrected_energy_over_this_in_hse06_ev": 0.51, "unpaired_electrons": 0, "carriers": "on or beside the defect"}], "unpaired_electrons_tried_in_either_method": [0, 2], "starts": {"HSE06": 2, "r²SCAN": 11}, "largest_force_ev_per_angstrom": 0.024, "relaxed_positions_of_atoms_that_moved_over_0.15_angstrom": {"O13": [5.13, 11.16, 0.24], "O22": [4.05, 8.9, 11.57], "O23": [7.8, 6.03, 3.64], "O25": [4.29, 11.53, 11.0], "O36": [5.6, 8.25, 4.01], "O55": [2.2, 6.23, 0.81], "O56": [5.05, 5.35, 3.38], "O64": [3.04, 6.98, 3.35], "O65": [6.24, 7.35, 1.61], "O72": [6.97, 2.07, 2.56], "O76": [4.47, 13.63, 13.07], "W98": [4.14, 11.87, 12.87], "W105": [6.55, 5.81, 2.53]}}, {"charge": "−3", "unpaired_electrons": 1, "carriers": "some trapped elsewhere in the film", "lowest_of_the_charges_tried_at_fermi_levels": "above 3.73 eV", "formation_energy_in_r2scan_ev": 8.64, "correction_included_in_hse06_ev": 0.14, "bonds_of_the_added_Mo": "O at 1.65, O at 1.88, O at 1.93, O at 2.00, O at 2.06 Å", "atoms_with_most_spin": [{"atom": "Mo108", "spin": -0.75}, {"atom": "W85", "spin": 0.67, "from_the_added_atom_angstrom": 4.5, "bonds": "O at 1.68, O at 1.98, O at 1.99, O at 2.01, O at 2.03, O at 2.23 Å"}, {"atom": "W91", "spin": 0.46, "from_the_added_atom_angstrom": 7.9, "bonds": "O at 1.69, O at 1.90, O at 1.91, O at 1.93, O at 1.94 Å"}, {"atom": "W97", "spin": 0.17, "from_the_added_atom_angstrom": 8.3, "bonds": "O at 1.80, O at 1.82, O at 1.89, O at 1.94, O at 1.98, O at 2.11 Å"}], "other_minima": [{"uncorrected_energy_over_this_in_hse06_ev": 0.0, "unpaired_electrons": 3}, {"uncorrected_energy_over_this_in_hse06_ev": 0.06, "unpaired_electrons": 1}, {"uncorrected_energy_over_this_in_hse06_ev": 0.06, "unpaired_electrons": 3}], "unpaired_electrons_tried_in_either_method": [1, 3], "starts": {"HSE06": 4, "r²SCAN": 14}, "largest_force_ev_per_angstrom": 0.044, "relaxed_positions_of_atoms_that_moved_over_0.15_angstrom": {"O13": [5.15, 11.19, 0.23], "O16": [4.14, 1.3, 5.69], "O21": [11.95, 0.81, 13.1], "O22": [4.06, 8.96, 11.56], "O23": [7.87, 6.09, 3.61], "O24": [12.65, 12.13, 3.69], "O25": [4.3, 11.58, 11.0], "O36": [5.59, 8.27, 4.0], "O38": [1.55, 1.91, 4.77], "O43": [6.39, 0.46, 7.07], "O44": [8.71, 3.67, -0.6], "O46": [8.27, 9.48, 4.48], "O47": [7.71, 7.29, 6.28], "O49": [10.67, 0.99, 2.69], "O55": [2.19, 6.25, 0.74], "O56": [5.13, 5.36, 3.4], "O64": [3.06, 6.92, 3.29], "O65": [6.24, 7.36, 1.59], "O66": [2.36, 11.14, 12.27], "O70": [9.13, 2.14, 4.76], "O72": [6.96, 2.12, 2.57], "O74": [7.84, -1.54, 4.4], "O75": [8.96, 7.25, 0.68], "O76": [4.49, 13.66, 13.07], "O78": [1.5, 8.92, 0.45], "W93": [3.21, 10.06, 10.58], "W98": [4.15, 11.9, 12.88], "W102": [12.15, 7.62, 4.23]}}]}